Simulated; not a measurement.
{"subject": "A step of wet etching: the Si–Ge bond of Si(GeH₃)₂(OH)–GeH₃, attacked in water by H₃O⁺ (hydrolysis), with 3 further water molecules", "context": "The cluster is a free molecule that stands for one site of SiGe, with no lattice to hold it. The etchant is met in acid baths. Clusters and etchants are crossed systematically, so this needn't be a workable etch, and one step's rate isn't a film's etch rate.", "cluster_smiles": "O[Si:1]([GeH3])([GeH3])[GeH3:2]", "etchant_smiles": "[OH3+:3]", "numbered_atoms": "1 is the centre, 2 leaves it, and 3 or an atom like it attacks. Protons on N, O, S and halogens are free to move, so the names are of the starting forms.", "total_charge": 1, "method": {"search": "A learned potential (OrbMol-v2), with a correction for the solvent that we fitted to DFT, searched at random for the complexes, intermediates and saddles, with protons passing directly or by way of the other molecules. It kept only paths on which the named etchant breaks the named bond, though a water may bind the centre too, and which leave the cluster's other bonds whole. So an attack by another of the molecules, on another bond or on a capping group may be faster. Most of that search ran on a quicker network that we taught to copy the potential, which then refined the lowest. All structures are closed shells, so no path by way of radicals, or of the solid's own electrons and holes, was searched.", "structures_and_vibrations": "B3LYP-D4 in PySCF, in a C-PCM continuum of water with SMD's radii (but at least 2 Å for metals), then converged the lowest candidates, followed each saddle downhill to both its ends by relaxations in short steps, and gave the vibrations, by differences of its forces. Its basis is def2-SVP on H to F, and def2-TZVP on heavier atoms without the main groups' f functions, with diffuse functions on N, chalcogens and halogens. Every structure, vibration and energy here is from DFT or beyond. ", "energies": "Final energies are single points by PySCF, in the def2-TZVPD basis with density fitting, in SMD's continuum of water at 25 °C, with SMD18's radii for Br and I and at least 2 Å for each metal. Elements past Kr have def2's scalar-relativistic core potentials, and there is no other relativity, no spin–orbit coupling and no counterpoise correction. The second continuum is C-PCM, with 1.2 times the van der Waals radii (1.32 Å for H, and at least 2.4 Å for metals) and no surface tensions. The values in a vacuum are on the same structures. There most ions with two or more negative charges don't bind their last electrons, which only the basis holds in. CCSD(T) is a composite estimate of its basis limit in a vacuum, with ωB97M-V's solvation energy added: Hartree–Fock in quadruple zeta, MP2's correlation extrapolated from triple and quadruple zeta (both by PySCF), and Psi4's DLPNO-CCSD(T) less its local MP2 in triple zeta, with its normal cut-offs, but for a tight one on pairs and looser ones on triples. The bases are jun-cc-pV(n+d)Z for H, B to F and Al to Cl, cc-pwCVnZ for the d block, and aug-cc-pwCVnZ less its highest diffuse shell for the heavier p block, with core potentials from Cu on. The d block's outer cores and the heavier p block's d shells are correlated, and other cores are frozen. On 14 small reactions of ours, the local approximation was 0.014 eV (0.6% of their mean size) from canonical CCSD(T) on average, and at most 0.04 eV (3%), and bound every complex a little too weakly.", "charges_and_bond_orders": "Charges, Wiberg's bond orders (both in intrinsic atomic orbitals) and frontier levels are ωB97M-V's in SMD. Atoms are numbered by their lines in that point's own structure, and angles are in degrees.", "free_energies": "A free energy adds to each method's energy the zero-point and thermal terms of a rigid rotor and harmonic oscillator, with Grimme's free-rotor entropy for soft modes, at 1 mol/L. Each state is the lowest arrangement that was found for it, with no symmetry number or entropy of conformers, so values are for one bond. Changes of conformer and of hydrogen bonds, the moves of protons away from an intermediate's centre or within the reactants' and products' complexes, and a metal's uptake of water are all taken to be fast.", "barriers_and_rates": "The barrier is the largest rise in free energy along the path, from the separate reactants, their complex, or any intermediate that is reached before that rise's top. B3LYP-D4, with estimated thermal terms, judges which minima off the path are so reached. But where such a minimum seemed deep enough to raise the barrier, and its way in lay within about 30 kJ/mol of that top, ωB97M-V at 25 °C settles it for all methods. Every method's barrier is along the path that is lowest by ωB97M-V, which needn't be its own lowest. Rates are Eyring's, with no tunnelling or recrossing. The continuum is that of pure water at 25 °C at every temperature, which is a rough stand-in for a hot or concentrated bath, and its own entropy is counted in the energy. Bringing molecules together costs a gas's entropy here, so a barrier from the separate reactants probably grows too fast with temperature, by roughly 15 kJ/mol in 100 K, and these rates give no reliable activation energy."}, "known_errors": "These calculations missed their check against measurements, in every method. On 31 measured rates of molecules in water, ωB97M-V's barriers are 13 kJ/mol (17%) off on average, which is over a hundredfold in rate. It orders 49 of 53 clearly different pairs of molecules' rates rightly, but its differences are about as far off as the measured ones are large. Against 19 etch rates of Si, Ge and their compounds, each taken as one site's barrier, it's 27 kJ/mol (30%) off, and orders only 16 of 21 clear pairs rightly, so it doesn't predict selectivities. Its 22 activation energies are 30 kJ/mol (51%) too low on average. No molecule tested an oxidation, fluoride's attack on Si, or any bond of Si or Ge but Si–O, and nothing tested HfO₂, ZrO₂, a low-k film or any III–V compound but AlN. For bonds of Ge, ωB97M-V rightly makes SiGe slower than Si in TMAH, but with a barrier 40 kJ/mol (46%) too high. That of Ge in H₂O₂ is 57 (83%) too high, which wrongly makes it slower than Si there, though it really etches far faster. H₃O⁺ has to stay beside the bond, and one of its own few waters attacks, so its barrier is probably higher than in a bath. Water's own path also runs in such a bath, so a barrier above water's doesn't mean that this etchant slows the step. In our own tests, three new searches in place of the one, with an earlier and less thorough way of following them up, moved 102 barriers by 4 kJ/mol (6%) on average, 13 of them by over 10, and by at most 26. Converging and vibrating the structures again in a triple-zeta basis on every atom moved 21 smaller cases' barriers by 1.2 kJ/mol (1.4%) on average, and by at most 4. The forces leave out the grid's response. Adding it, on a finer grid, moved 34 structures' free energies by 0.3 kJ/mol on average (0.4% of a typical barrier), and by at most 3.", "separate_reactants": {"about": "The zero of every level is the cluster alone at 1 mol/L, and the etchant together with its waters at 1 mol/L, each in the continuum.", "cluster": {"centre": "Si2", "centre's_charge": 0.64, "centre's_neighbours": [{"atoms": "Si2–Ge5", "group": "GeH₃, which leaves", "length_ang": 2.399, "bond_order": 0.94, "charge": 0.19}, {"atoms": "Si2–O1", "group": "OH", "length_ang": 1.68, "bond_order": 0.74, "charge": -0.9, "hydrogen_bonds_accepted": 0, "angle_from_the_leaving_atom": 111}, {"atoms": "Si2–Ge3", "group": "GeH₃", "length_ang": 2.399, "bond_order": 0.94, "charge": 0.19, "angle_from_the_leaving_atom": 109}, {"atoms": "Si2–Ge4", "group": "GeH₃", "length_ang": 2.391, "bond_order": 0.97, "charge": 0.22, "angle_from_the_leaving_atom": 110}], "highest_filled_eV": -9.041, "lowest_empty_eV": 0.87}, "etchant_with_its_waters": {"molecules": "H₃O⁺ + 3 H₂O", "highest_filled_eV": -12.24, "imaginary_modes_counted_as_real_per_cm": ["30i"]}}, "mechanism": "direct: no adduct of the new group was found to lie on the path", "lowest_path_found": [{"point": "the reactants' complex", "molecules": "Ge₃SiH₁₀O + H₃O⁺ + 3 H₂O", "free_energy_at_25_C_kJ_per_mol": {"ωB97M-V": 31.1, "PBE0-D3(BJ)": 23.7, "r²SCAN-D4": 27.4, "LC-ωPBE-D3(BJ)": 30.5, "ωB97M-V in C-PCM": 41.2}, "energy_without_thermal_terms_by_ωB97M-V_kJ_per_mol": -39.0, "centre": "Si2", "centre's_charge": 0.6, "centre's_neighbours": [{"atoms": "Si2–Ge5", "group": "GeH₃, which leaves", "length_ang": 2.398, "bond_order": 0.95, "charge": 0.21}, {"atoms": "Si2–O1", "group": "OH", "length_ang": 1.691, "bond_order": 0.72, "charge": -0.86, "hydrogen_bonds_accepted": 1, "angle_from_the_leaving_atom": 109}, {"atoms": "Si2–Ge3", "group": "GeH₃", "length_ang": 2.4, "bond_order": 0.95, "charge": 0.21, "angle_from_the_leaving_atom": 109}, {"atoms": "Si2–Ge4", "group": "GeH₃", "length_ang": 2.391, "bond_order": 0.97, "charge": 0.24, "angle_from_the_leaving_atom": 111}]}, {"point": "saddle 1", "what": "Between the two ends of its descents, Si2–O7 forms, Si2–Ge5 breaks and H24 moves from O7 to O8.", "unstable_mode_per_cm": "48i", "that_mode_mostly_changes": ["Si2–Ge5"], "free_energy_at_25_C_kJ_per_mol": {"ωB97M-V": 138.9, "PBE0-D3(BJ)": 140.3, "r²SCAN-D4": 137.9, "LC-ωPBE-D3(BJ)": 156.0, "ωB97M-V in C-PCM": 165.8}, "energy_without_thermal_terms_by_ωB97M-V_kJ_per_mol": 67.4, "centre": "Si2", "centre's_charge": 1.04, "centre's_neighbours": [{"atoms": "Si2–Ge5", "group": "GeH₃, which leaves", "length_ang": 3.392, "bond_order": 0.17, "charge": -0.37}, {"atoms": "Si2–O1", "group": "OH", "length_ang": 1.7, "bond_order": 0.65, "charge": -0.83, "hydrogen_bonds_accepted": 1, "angle_from_the_leaving_atom": 75}, {"atoms": "Si2–Ge3", "group": "GeH₃", "length_ang": 2.392, "bond_order": 0.94, "charge": 0.2, "angle_from_the_leaving_atom": 79}, {"atoms": "Si2–Ge4", "group": "GeH₃", "length_ang": 2.391, "bond_order": 0.94, "charge": 0.19, "angle_from_the_leaving_atom": 78}, {"atoms": "Si2–O7", "group": "OH", "length_ang": 1.709, "bond_order": 0.66, "charge": -0.82, "hydrogen_bonds_accepted": 1, "angle_from_the_leaving_atom": 173}], "other_changing_bonds": [{"atoms": "O7–H24", "length_ang": 1.461, "bond_order": 0.22}, {"atoms": "O8–H24", "length_ang": 1.049, "bond_order": 0.6}], "other_imaginary_modes_counted_as_real_per_cm": ["62i"]}, {"point": "intermediate 1", "what": "an intermediate with the bond broken and a new group on the centre", "molecules": "Ge₂SiH₈O₂ + GeH₃⁻ + 2 H₃O⁺ + H₂O", "free_energy_at_25_C_kJ_per_mol": {"ωB97M-V": 121.6, "PBE0-D3(BJ)": 120.3, "r²SCAN-D4": 112.7, "LC-ωPBE-D3(BJ)": 136.4, "ωB97M-V in C-PCM": 143.3}, "energy_without_thermal_terms_by_ωB97M-V_kJ_per_mol": 64.0, "centre": "Si2", "centre's_charge": 1.07, "centre's_neighbours": [{"atoms": "Si2–Ge5", "group": "GeH₃, which leaves", "length_ang": 4.19, "bond_order": 0, "charge": -0.33}, {"atoms": "Si2–O1", "group": "OH", "length_ang": 1.666, "bond_order": 0.74, "charge": -0.84, "hydrogen_bonds_accepted": 1, "angle_from_the_leaving_atom": 43}, {"atoms": "Si2–Ge3", "group": "GeH₃", "length_ang": 2.396, "bond_order": 0.94, "charge": 0.19, "angle_from_the_leaving_atom": 71}, {"atoms": "Si2–Ge4", "group": "GeH₃", "length_ang": 2.389, "bond_order": 0.95, "charge": 0.21, "angle_from_the_leaving_atom": 144}, {"atoms": "Si2–O7", "group": "OH", "length_ang": 1.693, "bond_order": 0.69, "charge": -0.83, "hydrogen_bonds_accepted": 1, "angle_from_the_leaving_atom": 106}], "imaginary_modes_counted_as_real_per_cm": ["5i"]}, {"point": "saddle 2", "what": "Between the two ends of its descents, H22 moves from O6 to O8, H26 moves from O8 to Ge5 and H27 moves from O7 to O8.", "unstable_mode_per_cm": "872i", "that_mode_mostly_changes": ["O7–H27", "O8–H27", "Ge5–H26", "O8–H26"], "free_energy_at_25_C_kJ_per_mol": {"ωB97M-V": 125.2, "PBE0-D3(BJ)": 120.5, "r²SCAN-D4": 111.3, "LC-ωPBE-D3(BJ)": 138.7, "ωB97M-V in C-PCM": 149.7}, "energy_without_thermal_terms_by_ωB97M-V_kJ_per_mol": 69.2, "centre": "Si2", "centre's_charge": 1.08, "centre's_neighbours": [{"atoms": "Si2–Ge5", "group": "GeH₃, which leaves", "length_ang": 4.229, "bond_order": 0, "charge": -0.24}, {"atoms": "Si2–O1", "group": "OH", "length_ang": 1.689, "bond_order": 0.7, "charge": -0.82, "hydrogen_bonds_accepted": 1, "angle_from_the_leaving_atom": 54}, {"atoms": "Si2–Ge3", "group": "GeH₃", "length_ang": 2.394, "bond_order": 0.94, "charge": 0.2, "angle_from_the_leaving_atom": 103}, {"atoms": "Si2–Ge4", "group": "GeH₃", "length_ang": 2.389, "bond_order": 0.95, "charge": 0.22, "angle_from_the_leaving_atom": 137}, {"atoms": "Si2–O9", "group": "OH", "length_ang": 1.676, "bond_order": 0.73, "charge": -0.85, "hydrogen_bonds_accepted": 1, "angle_from_the_leaving_atom": 61}], "other_changing_bonds": [{"atoms": "Ge5–H26", "length_ang": 2.023, "bond_order": 0.36}, {"atoms": "O7–H27", "length_ang": 1.232, "bond_order": 0.39}, {"atoms": "O8–H26", "length_ang": 1.11, "bond_order": 0.54}, {"atoms": "O8–H27", "length_ang": 1.188, "bond_order": 0.44}], "other_imaginary_modes_counted_as_real_per_cm": ["20i"]}, {"point": "the products' complex", "molecules": "Ge₂SiH₈O₂ + GeH₄ + H₃O⁺ + 2 H₂O", "energy_without_thermal_terms_by_ωB97M-V_kJ_per_mol": -92.0, "centre": "Si2", "centre's_charge": 1.1, "centre's_neighbours": [{"atoms": "Si2–Ge5", "group": "GeH₄, which leaves", "length_ang": 4.417, "bond_order": 0, "charge": 0.39}, {"atoms": "Si2–O1", "group": "OH", "length_ang": 1.673, "bond_order": 0.73, "charge": -0.85, "hydrogen_bonds_accepted": 1}, {"atoms": "Si2–Ge3", "group": "GeH₃", "length_ang": 2.388, "bond_order": 0.95, "charge": 0.21}, {"atoms": "Si2–Ge4", "group": "GeH₃", "length_ang": 2.395, "bond_order": 0.93, "charge": 0.18}, {"atoms": "Si2–O7", "group": "OH", "length_ang": 1.673, "bond_order": 0.73, "charge": -0.85, "hydrogen_bonds_accepted": 1}], "imaginary_modes_counted_as_real_per_cm": ["12i"]}], "barrier": {"range_over_the_methods_kJ_per_mol": 27.9, "that_range_as_percent_of_ωB97M-V's_barrier": 20, "by_ωB97M-V_it_runs": "from the separate reactants to saddle 1", "its_parts_by_ωB97M-V_kJ_per_mol": {"energy_in_a_vacuum": 239.5, "the_continuum": -172.1, "zero_point_energy": 9.2, "thermal_enthalpy": -6.8, "minus_T_times_entropy": 69.1}, "the_same_rise_by_the_structures'_B3LYP-D4_kJ_per_mol": 147.6}, "rates": [{"celsius": 25, "barrier_by_ωB97M-V_kJ_per_mol": 138.9, "log10_of_the_rate_per_second_with_1_mol_per_L_of_etchant": {"ωB97M-V": -11.5, "PBE0-D3(BJ)": -11.8, "r²SCAN-D4": -11.4, "LC-ωPBE-D3(BJ)": -14.5, "ωB97M-V in C-PCM": -16.3}, "log10_of_the_dilute_rate_constant_from_the_separate_reactants_by_ωB97M-V_L_per_mol_s": -11.5}, {"celsius": 80, "barrier_by_ωB97M-V_kJ_per_mol": 151.3, "log10_of_the_rate_per_second_with_1_mol_per_L_of_etchant": {"ωB97M-V": -9.5, "PBE0-D3(BJ)": -9.7, "r²SCAN-D4": -9.4, "LC-ωPBE-D3(BJ)": -12.0, "ωB97M-V in C-PCM": -13.5}}, {"celsius": 160, "barrier_by_ωB97M-V_kJ_per_mol": 169.2, "log10_of_the_rate_per_second_with_1_mol_per_L_of_etchant": {"ωB97M-V": -7.5, "PBE0-D3(BJ)": -7.6, "r²SCAN-D4": -7.3, "LC-ωPBE-D3(BJ)": -9.5, "ωB97M-V in C-PCM": -10.7}}], "another_path": {"mechanism": "associative: the centre takes a new group, and the bond breaks afterwards", "points": ["the reactants' complex", {"point": "saddle 3", "what": "Between the two ends of its descents, Si2–O9 forms and H28 moves from O9 to O7.", "unstable_mode_per_cm": "520i", "that_mode_mostly_changes": ["O9–H28", "O7–H28"], "free_energy_at_25_C_kJ_per_mol": {"ωB97M-V": 117.0, "PBE0-D3(BJ)": 114.4, "r²SCAN-D4": 111.5, "LC-ωPBE-D3(BJ)": 121.2, "ωB97M-V in C-PCM": 125.8}, "energy_without_thermal_terms_by_ωB97M-V_kJ_per_mol": 57.0, "note": "By ωB97M-V, with the thermal terms, it lies under a neighbouring minimum, and so is no barrier from that side.", "centre": "Si2", "centre's_charge": 0.74, "centre's_neighbours": [{"atoms": "Si2–Ge5", "group": "GeH₃, which leaves", "length_ang": 2.411, "bond_order": 0.93, "charge": 0.19}, {"atoms": "Si2–O1", "group": "OH₂", "length_ang": 1.854, "bond_order": 0.48, "charge": -0.67, "hydrogen_bonds_accepted": 0, "angle_from_the_leaving_atom": 121}, {"atoms": "Si2–Ge3", "group": "GeH₃", "length_ang": 2.402, "bond_order": 0.93, "charge": 0.19, "angle_from_the_leaving_atom": 118}, {"atoms": "Si2–Ge4", "group": "GeH₃", "length_ang": 2.514, "bond_order": 0.8, "charge": 0.05, "angle_from_the_leaving_atom": 93}, {"atoms": "Si2–O9", "group": "OH", "length_ang": 1.85, "bond_order": 0.45, "charge": -0.8, "hydrogen_bonds_accepted": 1, "angle_from_the_leaving_atom": 93}], "other_changing_bonds": [{"atoms": "O7–H28", "length_ang": 1.174, "bond_order": 0.45}, {"atoms": "O9–H28", "length_ang": 1.245, "bond_order": 0.39}]}, {"point": "intermediate 2", "what": "an adduct", "molecules": "Ge₃SiH₁₂O₂ + H₃O⁺ + 2 H₂O", "free_energy_at_25_C_kJ_per_mol": {"ωB97M-V": 122.2, "PBE0-D3(BJ)": 120.2, "r²SCAN-D4": 117.6, "LC-ωPBE-D3(BJ)": 128.6, "ωB97M-V in C-PCM": 132.4}, "energy_without_thermal_terms_by_ωB97M-V_kJ_per_mol": 55.2, "centre": "Si2", "centre's_charge": 0.77, "centre's_neighbours": [{"atoms": "Si2–Ge5", "group": "GeH₃, which leaves", "length_ang": 2.528, "bond_order": 0.79, "charge": 0.04}, {"atoms": "Si2–O1", "group": "OH", "length_ang": 1.794, "bond_order": 0.51, "charge": -0.85, "hydrogen_bonds_accepted": 1, "angle_from_the_leaving_atom": 169}, {"atoms": "Si2–Ge3", "group": "GeH₃", "length_ang": 2.416, "bond_order": 0.92, "charge": 0.18, "angle_from_the_leaving_atom": 92}, {"atoms": "Si2–Ge4", "group": "GeH₃", "length_ang": 2.403, "bond_order": 0.93, "charge": 0.17, "angle_from_the_leaving_atom": 92}, {"atoms": "Si2–O9", "group": "OH₂", "length_ang": 1.886, "bond_order": 0.45, "charge": -0.67, "hydrogen_bonds_accepted": 0, "angle_from_the_leaving_atom": 86}]}, {"point": "saddle 4", "what": "Between the two ends of its descents, Si2–Ge5 breaks and H27 moves from O9 to Ge5.", "unstable_mode_per_cm": "105i", "that_mode_mostly_changes": ["Ge5–H27", "Si2–Ge5"], "free_energy_at_25_C_kJ_per_mol": {"ωB97M-V": 145.4, "PBE0-D3(BJ)": 146.8, "r²SCAN-D4": 146.4, "LC-ωPBE-D3(BJ)": 162.1, "ωB97M-V in C-PCM": 163.0}, "energy_without_thermal_terms_by_ωB97M-V_kJ_per_mol": 78.3, "centre": "Si2", "centre's_charge": 0.97, "centre's_neighbours": [{"atoms": "Si2–Ge5", "group": "GeH₃, which leaves", "length_ang": 3.262, "bond_order": 0.23, "charge": -0.33}, {"atoms": "Si2–O1", "group": "OH", "length_ang": 1.699, "bond_order": 0.69, "charge": -0.84, "hydrogen_bonds_accepted": 1, "angle_from_the_leaving_atom": 169}, {"atoms": "Si2–Ge3", "group": "GeH₃", "length_ang": 2.385, "bond_order": 0.95, "charge": 0.22, "angle_from_the_leaving_atom": 79}, {"atoms": "Si2–Ge4", "group": "GeH₃", "length_ang": 2.388, "bond_order": 0.96, "charge": 0.24, "angle_from_the_leaving_atom": 80}, {"atoms": "Si2–O9", "group": "OH₂", "length_ang": 1.792, "bond_order": 0.52, "charge": -0.68, "hydrogen_bonds_accepted": 0, "angle_from_the_leaving_atom": 74}], "other_changing_bonds": [{"atoms": "Ge5–H27", "length_ang": 2.477, "bond_order": 0.07}], "other_imaginary_modes_counted_as_real_per_cm": ["12i"]}, "the products' complex"], "barrier_at_25_C_kJ_per_mol": {"ωB97M-V": 145.4, "PBE0-D3(BJ)": 146.8, "r²SCAN-D4": 146.4, "LC-ωPBE-D3(BJ)": 162.1, "ωB97M-V in C-PCM": 163.0}}, "net_reaction": {"about": "That bond's reaction with the neutral reagent, between separate molecules in the continuum with no explicit water, each at 1 mol/L but for water, which is pure. Against eight measured equilibria, ωB97M-V's net reactions are 28 kJ/mol (109%) too favourable for the four in which HF replaces a borate's OH, and 6 (47%) off on average for the rest.", "smiles": "O + O[Si]([GeH3])([GeH3])[GeH3] >> O[Si](O)([GeH3])[GeH3] + [GeH4]", "free_energy_at_25_C_kJ_per_mol": {"ωB97M-V": -86.4, "PBE0-D3(BJ)": -68.1, "r²SCAN-D4": -81.2, "LC-ωPBE-D3(BJ)": -76.7, "CCSD(T)": -80.2, "ωB97M-V in C-PCM": -90.4}, "energy_without_thermal_terms_by_ωB97M-V_kJ_per_mol": -68.3}, "other_saddles_or_held_points": {"about": "These are the structures' own B3LYP-D4 energies, with no thermal terms, above the reactants' complex. None is on the paths above.", "list": [{"between": ["the products' complex", "a side reaction's product"], "is_a_saddle": true, "energy_kJ_per_mol": 132.4, "changing_bonds_ang": ["O–H 1.55", "Si–Ge 3.28", "Ge–H 2.49", "O–H 1.46", "O–H 1.02", "O–H 1.05"]}, {"between": ["intermediate 1", "an adduct"], "is_a_saddle": true, "energy_kJ_per_mol": 135.7, "changing_bonds_ang": ["Si–Ge 2.76"]}, {"between": ["the reactants' complex", "an adduct"], "is_a_saddle": true, "energy_kJ_per_mol": 140.8, "changing_bonds_ang": ["Si–O 1.87", "O–H 1.25", "O–H 1.18"]}]}, "starts_in_the_search": 9106, "series": ["Si–GeH₃, with OH or GeH₃ on the centre, in which what changes is the number of GeH₃ groups on the centre", "Si(OH)–GeH₃, with SiH₃ or GeH₃ on the centre, in which what changes is the number of GeH₃ groups on the centre", "M(OH) with three M′H₃ groups, one of which leaves, in which what changes is the elements M and M′", "Si(GeH₃)₂(OH)–GeH₃ with each etchant"], "structures_ang": {"the separate cluster": ["O -1.601 1.310 -0.637", "Si -0.357 0.302 -0.127", "Ge -1.096 -1.977 -0.010", "Ge 0.245 1.088 2.049", "Ge 1.526 0.444 -1.608", "H -1.980 1.153 -1.516", "H -2.286 -2.132 0.962", "H -1.546 -2.491 -1.396", "H 0.051 -2.884 0.485", "H -0.954 1.015 3.019", "H 0.738 2.549 1.998", "H 1.381 0.213 2.617", "H 2.654 -0.492 -1.122", "H 1.140 0.020 -3.042", "H 2.087 1.881 -1.673"], "the reactants' complex": ["O 0.530 0.297 1.006", "Si 1.339 -0.272 -0.366", "Ge -0.191 -1.578 -1.675", "Ge 2.117 1.658 -1.544", "Ge 3.177 -1.654 0.314", "O -2.021 2.147 -1.650", "O -1.024 -1.581 2.170", "O -3.070 0.273 1.924", "O -1.466 1.942 0.853", "H 0.044 -0.399 1.524", "H 0.547 -2.311 -2.814", "H -0.872 -2.637 -0.779", "H -1.307 -0.719 -2.311", "H 0.948 2.556 -1.997", "H 2.897 1.206 -2.794", "H 3.059 2.497 -0.656", "H 3.944 -2.167 -0.922", "H 4.161 -0.867 1.206", "H 2.676 -2.876 1.114", "H -1.914 1.262 -2.039", "H -3.425 0.538 2.788", "H -1.337 2.687 -2.081", "H -0.788 -1.979 3.024", "H -1.097 -2.326 1.549", "H -0.615 1.387 0.895", "H -2.434 -0.459 2.110", "H -1.700 2.038 -0.141", "H -2.179 1.336 1.293"], "saddle 1": ["O -0.716 1.096 0.868", "Si 0.828 0.583 0.377", "Ge 2.497 2.274 0.651", "Ge 0.833 -0.743 -1.613", "Ge -0.145 2.816 -1.984", "O -1.938 -2.641 0.199", "O 1.109 -0.595 1.583", "O 0.325 -2.972 1.419", "O -2.560 -0.490 1.509", "H -1.027 1.785 0.240", "H 1.865 3.621 1.052", "H 3.282 2.461 -0.660", "H 3.500 1.864 1.758", "H 1.495 -2.120 -1.361", "H 1.606 -0.038 -2.742", "H -0.614 -0.995 -2.086", "H -0.847 4.249 -1.916", "H 1.153 3.316 -2.761", "H -0.926 2.317 -3.284", "H -1.808 -2.448 -0.747", "H -2.571 -3.380 0.240", "H -2.399 -1.343 0.977", "H 1.215 -0.308 2.505", "H 0.681 -1.989 1.507", "H 0.956 -3.472 0.868", "H -0.558 -2.923 0.912", "H -1.811 0.196 1.245", "H -3.424 -0.124 1.246"], "intermediate 1": ["O -0.437 0.754 -0.641", "Si 1.056 0.256 -0.097", "Ge 2.652 2.028 -0.329", "Ge 1.569 -1.805 -1.191", "Ge -0.998 3.887 -0.486", "O -1.978 -2.834 0.557", "O 0.933 -0.161 1.539", "O -0.235 -2.247 2.371", "O -2.464 -0.658 -0.816", "H -0.668 1.783 -0.600", "H 2.378 3.153 0.687", "H 2.598 2.607 -1.754", "H 4.066 1.467 -0.074", "H 2.878 -2.395 -0.634", "H 1.739 -1.556 -2.701", "H 0.436 -2.829 -0.984", "H -0.737 4.646 0.889", "H -0.139 4.874 -1.392", "H -2.410 4.558 -0.790", "H -1.606 -3.509 -0.039", "H -2.787 -3.228 0.930", "H -2.300 -1.518 -0.304", "H 0.911 0.542 2.211", "H 0.262 -1.396 2.046", "H 0.413 -2.973 2.443", "H -0.927 -2.510 1.663", "H -1.588 -0.048 -0.754", "H -2.613 -0.891 -1.751"], "saddle 2": ["O 0.100 0.100 -1.461", "Si 1.460 0.267 -0.475", "Ge 2.744 2.138 -1.239", "Ge 2.451 -1.906 -0.486", "Ge -2.354 1.952 0.230", "O -1.421 -1.913 -1.260", "O -0.554 -1.249 2.397", "O -2.492 -1.074 0.967", "O 0.960 0.536 1.102", "H -0.502 0.874 -1.548", "H 4.013 2.291 -0.379", "H 3.156 1.932 -2.709", "H 1.905 3.426 -1.127", "H 3.147 -2.160 -1.835", "H 3.485 -2.029 0.648", "H 1.347 -2.966 -0.285", "H -1.661 2.126 -1.203", "H -1.244 2.746 1.043", "H -3.401 3.127 0.074", "H -0.779 -1.104 -1.394", "H -0.869 -2.705 -1.105", "H -1.927 -1.716 -0.403", "H -0.723 -0.957 3.309", "H 0.069 -0.580 1.991", "H -3.330 -1.390 1.350", "H -2.587 0.008 0.742", "H -1.587 -1.181 1.730", "H 0.595 1.410 1.327"], "the products' complex": ["O 1.299 -0.269 -0.751", "Si 0.772 1.258 -0.315", "Ge 1.739 1.659 1.831", "Ge 1.287 2.809 -2.066", "Ge -1.837 -1.625 -2.412", "O 1.260 -2.316 1.037", "O -0.879 1.243 -0.046", "O -1.083 -2.349 1.917", "O -1.908 0.003 2.144", "H 1.132 -0.592 -1.652", "H 3.276 1.689 1.724", "H 1.255 3.010 2.388", "H 1.332 0.541 2.812", "H 0.796 4.222 -1.694", "H 0.599 2.378 -3.378", "H 2.809 2.863 -2.305", "H -2.432 -0.210 -2.286", "H -1.760 -2.276 -1.021", "H -0.422 -1.526 -3.012", "H 1.327 -1.582 0.374", "H 1.889 -2.088 1.741", "H -2.728 -2.475 -3.334", "H -1.563 0.510 1.366", "H -1.486 1.165 -0.801", "H -1.636 -2.784 1.243", "H -0.091 -2.332 1.552", "H -1.520 0.429 2.926", "H -1.428 -1.355 2.018"], "saddle 3": ["O -0.562 1.367 -0.564", "Si -1.073 -0.326 -0.008", "Ge 0.099 -1.423 1.779", "Ge -2.680 0.823 1.548", "Ge -2.818 -1.546 -1.140", "O 1.566 2.171 -1.786", "O 2.554 -0.276 -1.145", "O 3.700 -0.535 1.211", "O 0.212 -0.866 -1.224", "H 0.275 1.639 -1.088", "H 0.967 -0.399 2.552", "H -0.931 -1.976 2.789", "H 1.027 -2.582 1.347", "H -2.057 1.379 2.862", "H -3.772 -0.177 2.018", "H -3.468 2.027 0.949", "H -3.929 -0.588 -1.631", "H -3.478 -2.519 -0.138", "H -2.338 -2.371 -2.358", "H -0.983 2.163 -0.195", "H 1.861 3.021 -1.415", "H 1.459 2.325 -2.740", "H 4.432 0.092 1.334", "H 2.484 0.686 -1.357", "H 2.970 -0.355 -0.230", "H 3.082 -0.344 1.936", "H -0.026 -0.806 -2.165", "H 1.427 -0.605 -1.140"], "intermediate 2": ["O 0.402 -1.321 0.496", "Si 1.076 0.092 -0.380", "Ge 3.326 -0.786 -0.425", "Ge 0.466 1.594 1.394", "Ge 1.687 1.995 -1.928", "O -2.552 -1.464 -1.306", "O -1.946 -1.572 1.274", "O -2.835 0.333 2.769", "O -0.194 -0.382 -1.691", "H 0.625 -2.195 0.134", "H 3.503 -2.142 0.302", "H 4.287 0.226 0.240", "H 3.826 -0.973 -1.878", "H 0.283 0.944 2.788", "H 1.533 2.704 1.522", "H -0.867 2.302 1.050", "H 1.843 1.639 -3.438", "H 0.722 3.219 -1.921", "H 3.067 2.583 -1.518", "H -0.924 -1.431 1.021", "H -3.241 -0.878 -1.662", "H -2.695 -2.326 -1.733", "H -2.401 -1.529 0.388", "H -2.282 -0.805 1.860", "H -2.103 0.895 3.074", "H -3.241 -0.015 3.579", "H -0.293 0.151 -2.498", "H -1.073 -0.858 -1.513"], "saddle 4": ["O 0.926 0.130 -1.673", "Si 1.008 -0.456 -0.080", "Ge -0.995 -1.739 0.094", "Ge 3.213 -1.316 0.241", "Ge 0.913 -1.029 3.130", "O -0.924 2.818 -0.078", "O -1.128 1.538 -2.403", "O -3.203 0.082 -2.595", "O 0.845 1.146 0.709", "H 1.725 0.524 -2.063", "H -0.752 -2.994 0.947", "H -1.479 -2.174 -1.309", "H -2.089 -0.874 0.747", "H 3.958 -1.338 -1.114", "H 3.121 -2.749 0.788", "H 3.992 -0.430 1.228", "H 1.732 -0.410 4.343", "H 1.456 -2.510 3.256", "H -0.458 -1.251 3.899", "H -1.980 0.948 -2.460", "H -0.599 3.735 -0.115", "H -1.702 2.835 0.506", "H -0.331 0.935 -2.213", "H -1.197 2.115 -1.588", "H -3.953 0.438 -2.090", "H -3.025 -0.790 -2.202", "H 0.792 0.979 1.685", "H 0.134 1.839 0.411"]}, "run_times": ["search by a learned potential (OrbMol-v2) plus a model of solvation (28 atoms): 644 s on 32 vCPUs (Intel Xeon).", "convergence of saddles, with the descents to their ends, by B3LYP-D4 in C-PCM water, in PySCF, 8 runs (28 atoms): 484 to 2,308 s each on 16 vCPUs (AMD EPYC, Intel Xeon).", "relaxation of the lowest candidates by B3LYP-D4 in C-PCM water, in PySCF, 7 runs (28 atoms): 73 to 2,253 s each on 16 vCPUs (AMD EPYC, Intel Xeon).", "vibrations by B3LYP-D4 in C-PCM water, in PySCF, 8 runs (28 atoms): 629 to 1,016 s each on 32 vCPUs (AMD EPYC, Intel Xeon).", "def2-TZVPD single points in PySCF, in four functionals in SMD water, and in ωB97M-V also in C-PCM and a vacuum, 11 runs (28 atoms): 608 to 803 s each on 8 vCPUs (AMD EPYC, Intel Xeon).", "search by a learned potential (OrbMol-v2) plus a model of solvation, 3 runs (13 to 15 atoms): 23 to 310 s each on 16 vCPUs (AMD EPYC, Intel Xeon).", "relaxation of the lowest candidates by B3LYP-D4 in C-PCM water, in PySCF (15 atoms): 36 s on 8 vCPUs (AMD EPYC).", "vibrations by B3LYP-D4 in C-PCM water, in PySCF, 2 runs (13 to 15 atoms): 135 to 199 s each on 16 vCPUs (AMD EPYC, Intel Xeon).", "relaxation of the lowest candidates by B3LYP-D4 in C-PCM water, in PySCF, 4 runs (3 to 13 atoms): 17 to 197 s each on 4 vCPUs (AMD EPYC).", "vibrations by B3LYP-D4 in C-PCM water, in PySCF, 3 runs (3 to 13 atoms): 7 to 149 s each on 4 vCPUs (AMD EPYC, Intel Xeon).", "search by a learned potential (OrbMol-v2) plus a model of solvation, 2 runs (3 to 5 atoms): 10 to 15 s each on 4 vCPUs (AMD EPYC).", "def2-TZVPD single points in PySCF, in four functionals in SMD water, and in ωB97M-V also in C-PCM and a vacuum, 5 runs (3 to 15 atoms): 18 to 213 s each on 4 vCPUs (AMD EPYC)."]}